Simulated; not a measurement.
{"series": "Sc through sheets with one chalcogen vacancy in the upper face", "what_changes": "the sheet", "about": "These values are gathered from the members' own records, and the series may have further members that aren't given here. A pair of members is compared in the methods that have both. The methods disagree on it if two put it in opposite orders, each by more than any stated margin, and it's otherwise too close to tell if one is within that margin. Signs are counted likewise. A percentage is null where the mean size is within the margin. Agreement between methods doesn't show that they're right.", "quantities": [{"quantity": "the barrier for one neutral atom to pass through, from where it lands on the upper face (0 where it falls into the opening; a low one can hide a deep trap, as it leaves out the energy to get away), in eV", "methods_and_checks": ["Plane-wave PAW DFT in our DFT code, on a neutral, free-standing sheet. r²SCAN+rVV10 (in TaS₂ and NbS₂, rev-vdW-DF2) relaxed the minima and paths, which the learned potential PET-MAD-S 1.6 proposed, and the other functionals are single points at its structures. The barriers are unchecked, as we found no measured one for a metal's passage through a known opening. Against related measurements, mostly on supported sheets or bulk crystals, r²SCAN+rVV10 missed two of our marks. Taking a top under the free atom's energy plus 0.3 eV as passable, it gave 4 of 5 reported outcomes (3 of them inferred with DFT's help), but not the only one that was blocked, Au at bilayer silica. For K on graphene it gave a binding 46% (0.46 eV) stronger, and a height just over 7% lower, than those on graphite, against marks of 25% and 7%. It met our marks on 6 bond lengths in graphene's holes (1.2% off on average; 4 are EXAFS fits of N-doped carbon powders) and on adatoms' sites and magnetism (5 of 6 right, but not Co's site). The search can miss a lower path or minimum. A second one, with other random starts and twice the effort, moved 5 of 58 random cases' barriers by over 0.1 eV: one down by 0.4 eV (53%), and four up by 8 to 14%. Another learned potential led DFT to a barrier over 0.1 eV lower in 2 of 27 (by 4 to 5%), and to such a deeper minimum in 1 of 28 (by 7% of its binding). Cells about twice as large moved 10 barriers by 0.05 eV on average (1.5% of their mean, but 45% of the smallest), and their binding energies by up to 7%, though the cases that depend most on the k-mesh weren't among them. In 4 cases VASP, on the same structures, differed by up to 0.02 eV in the barrier (at most 8%) and up to 0.13 eV in the binding energy (29% of that one)."], "members": [{"member": "monolayer 1H-MoSe₂", "r²SCAN+rVV10": 3.83, "HSE06+rVV10": 3.64, "rev-vdW-DF2": 3.76, "RPBE": 3.94}, {"member": "monolayer 1H-MoTe₂", "r²SCAN+rVV10": 3.39, "HSE06+rVV10": 3.47, "rev-vdW-DF2": 3.33, "RPBE": 3.29}, {"member": "monolayer 1H-NbS₂", "rev-vdW-DF2": 2.49, "r²SCAN+rVV10": 2.62, "RPBE": 2.52}, {"member": "monolayer 1H-TaS₂", "rev-vdW-DF2": 2.71, "r²SCAN+rVV10": 2.86, "RPBE": 2.59}, {"member": "monolayer 1H-WSe₂", "r²SCAN+rVV10": 4.34, "HSE06+rVV10": 4.25, "rev-vdW-DF2": 4.28, "RPBE": 4.46}, {"member": "monolayer 1H-WS₂", "r²SCAN+rVV10": 6.38, "HSE06+rVV10": 6.23, "rev-vdW-DF2": 6.35, "RPBE": 6.59}, {"member": "monolayer 1T-HfSe₂", "note": "The finer k-mesh moved r²SCAN+rVV10's barrier from 1.65 to 2.14 eV, so it probably depends on the cell's size too. On that mesh the guest leaves a band partly filled, which at this coverage costs an energy that a lone atom wouldn't pay.", "r²SCAN+rVV10": 2.14, "HSE06+rVV10": 2.08, "rev-vdW-DF2": 1.62, "RPBE": 1.74}, {"member": "monolayer 1T-HfS₂", "note": "The finer k-mesh moved r²SCAN+rVV10's barrier from 2.19 to 2.55 eV, so it probably depends on the cell's size too. On that mesh the guest leaves a band partly filled, which at this coverage costs an energy that a lone atom wouldn't pay.", "r²SCAN+rVV10": 2.55, "HSE06+rVV10": 2.48, "rev-vdW-DF2": 2.08, "RPBE": 2.21}, {"member": "monolayer 1T-PtSe₂", "note": "From below the atom can stop at a height of -1.5 Å, but a way that never rises more than 0.1 eV above that leads on to a minimum that is 0.10 eV lower, in r²SCAN+rVV10 on the coarser k-mesh. So that minimum is taken as the landing. On the way from below the atom meets a trap, out of which it has to climb about 1.4 eV in r²SCAN+rVV10, more than the barrier from that side. In r²SCAN+rVV10 the opening holds the atom 1.9 eV more tightly than the perfect sheet does, so getting away costs more than passing.", "r²SCAN+rVV10": 1.22, "HSE06+rVV10": 1.25, "rev-vdW-DF2": 1.11, "RPBE": 1.09}, {"member": "monolayer 1T-PtS₂", "note": "From below the atom can stop at a height of -1.7 Å, but a way that never rises more than 0.1 eV above that leads on to a minimum that is 0.16 eV lower, in r²SCAN+rVV10 on the coarser k-mesh. So that minimum is taken as the landing. On the way from below the atom meets a trap, out of which it has to climb about 2.2 eV in r²SCAN+rVV10, more than the barrier from that side.", "r²SCAN+rVV10": 1.66, "HSE06+rVV10": 1.68, "rev-vdW-DF2": 1.56, "RPBE": 1.58}, {"member": "monolayer 1T-TiS₂", "note": "A trap lies on the path, out of which the atom has to climb about 2.0 eV in r²SCAN+rVV10, more than the barrier from above.", "r²SCAN+rVV10": 1.44, "HSE06+rVV10": 1.3, "rev-vdW-DF2": 1.41, "RPBE": 1.17}, {"member": "monolayer 1T-ZrS₂", "note": "A trap lies on the path, out of which the atom has to climb about 2.0 eV in r²SCAN+rVV10, more than the barrier from above. The finer k-mesh moved r²SCAN+rVV10's barrier from 1.24 to 1.51 eV, so it probably depends on the cell's size too. On that mesh the guest leaves a band partly filled, which at this coverage costs an energy that a lone atom wouldn't pay.", "r²SCAN+rVV10": 1.51, "HSE06+rVV10": 1.34, "rev-vdW-DF2": 1.17, "RPBE": 1.2}, {"member": "monolayer GaS", "note": "A trap lies on the path, out of which the atom has to climb about 2.3 eV in r²SCAN+rVV10, more than the barrier from above. On the way from below the atom meets a trap, out of which it has to climb about 2.6 eV in r²SCAN+rVV10, more than the barrier from that side. In r²SCAN+rVV10 the opening holds the atom 2.6 eV more tightly than the perfect sheet does, so getting away costs more than passing.", "r²SCAN+rVV10": 1.6, "HSE06+rVV10": 1.54, "rev-vdW-DF2": 1.32, "RPBE": 1.5}, {"member": "monolayer GaSe", "note": "A trap lies on the path, out of which the atom has to climb about 2.1 eV in r²SCAN+rVV10, more than the barrier from above. On the way from below the atom meets a trap, out of which it has to climb about 2.1 eV in r²SCAN+rVV10, more than the barrier from that side. In r²SCAN+rVV10 the opening holds the atom 1.5 eV more tightly than the perfect sheet does, so getting away costs more than passing. The finer k-mesh moved r²SCAN+rVV10's barrier from 0.71 to 0.94 eV, so it probably depends on the cell's size too.", "r²SCAN+rVV10": 0.94, "HSE06+rVV10": 0.86, "rev-vdW-DF2": 0.91, "RPBE": 1.16}, {"member": "monolayer InSe", "r²SCAN+rVV10": 0.82, "HSE06+rVV10": 0.79, "rev-vdW-DF2": 0.78, "RPBE": 0.81}], "agreement": {"margin": 0.1, "all methods": {"on_each_member's_sign": {"agree": 15, "disagree": 0}, "on_each_pair's_order": {"agree": 92, "disagree": 0, "too_close_to_tell": 13}}, "rev-vdW-DF2 against r²SCAN+rVV10": {"on_each_member's_sign": {"agree": 15, "disagree": 0}, "on_each_pair's_order": {"agree": 98, "disagree": 0, "too_close_to_tell": 7}, "mean_difference": -0.161, "mean_absolute_difference_as_percent_of_the_mean_size": 6.5, "mean_absolute_difference_in_changes_between_members_as_percent_of_their_mean_size": 10.4}, "RPBE against r²SCAN+rVV10": {"on_each_member's_sign": {"agree": 15, "disagree": 0}, "on_each_pair's_order": {"agree": 96, "disagree": 0, "too_close_to_tell": 9}, "mean_difference": -0.0967, "mean_absolute_difference_as_percent_of_the_mean_size": 7.4, "mean_absolute_difference_in_changes_between_members_as_percent_of_their_mean_size": 14.0}, "HSE06+rVV10 against r²SCAN+rVV10": {"on_each_member's_sign": {"agree": 13, "disagree": 0}, "on_each_pair's_order": {"agree": 72, "disagree": 0, "too_close_to_tell": 6}, "mean_difference": -0.07, "mean_absolute_difference_as_percent_of_the_mean_size": 3.7, "mean_absolute_difference_in_changes_between_members_as_percent_of_their_mean_size": 5.4}}}, {"quantity": "the atom's binding energy in the deepest minimum that was found at the opening with the sheet's atoms in their places, from the free atom (positive where it binds), in eV", "methods_and_checks": ["Plane-wave PAW DFT in our DFT code, on a neutral, free-standing sheet. r²SCAN+rVV10 (in TaS₂ and NbS₂, rev-vdW-DF2) relaxed the minima and paths, which the learned potential PET-MAD-S 1.6 proposed, and the other functionals are single points at its structures. The barriers are unchecked, as we found no measured one for a metal's passage through a known opening. Against related measurements, mostly on supported sheets or bulk crystals, r²SCAN+rVV10 missed two of our marks. Taking a top under the free atom's energy plus 0.3 eV as passable, it gave 4 of 5 reported outcomes (3 of them inferred with DFT's help), but not the only one that was blocked, Au at bilayer silica. For K on graphene it gave a binding 46% (0.46 eV) stronger, and a height just over 7% lower, than those on graphite, against marks of 25% and 7%. It met our marks on 6 bond lengths in graphene's holes (1.2% off on average; 4 are EXAFS fits of N-doped carbon powders) and on adatoms' sites and magnetism (5 of 6 right, but not Co's site). The search can miss a lower path or minimum. A second one, with other random starts and twice the effort, moved 5 of 58 random cases' barriers by over 0.1 eV: one down by 0.4 eV (53%), and four up by 8 to 14%. Another learned potential led DFT to a barrier over 0.1 eV lower in 2 of 27 (by 4 to 5%), and to such a deeper minimum in 1 of 28 (by 7% of its binding). Cells about twice as large moved 10 barriers by 0.05 eV on average (1.5% of their mean, but 45% of the smallest), and their binding energies by up to 7%, though the cases that depend most on the k-mesh weren't among them. In 4 cases VASP, on the same structures, differed by up to 0.02 eV in the barrier (at most 8%) and up to 0.13 eV in the binding energy (29% of that one)."], "members": [{"member": "monolayer 1H-MoSe₂", "r²SCAN+rVV10": 5.3, "HSE06+rVV10": 5.26, "rev-vdW-DF2": 5.05, "RPBE": 4.37}, {"member": "monolayer 1H-MoTe₂", "r²SCAN+rVV10": 5.4, "HSE06+rVV10": 5.42, "rev-vdW-DF2": 5.17, "RPBE": 4.53}, {"member": "monolayer 1H-NbS₂", "note": "In rev-vdW-DF2 a minimum away from the opening lies 0.19 eV deeper.", "rev-vdW-DF2": 6.14, "r²SCAN+rVV10": 6.34, "RPBE": 5.55}, {"member": "monolayer 1H-TaS₂", "note": "In rev-vdW-DF2 a minimum away from the opening lies 0.2 eV deeper.", "rev-vdW-DF2": 5.58, "r²SCAN+rVV10": 5.6, "RPBE": 4.97}, {"member": "monolayer 1H-WSe₂", "r²SCAN+rVV10": 4.89, "HSE06+rVV10": 4.77, "rev-vdW-DF2": 4.67, "RPBE": 3.97}, {"member": "monolayer 1H-WS₂", "r²SCAN+rVV10": 4.94, "HSE06+rVV10": 4.8, "rev-vdW-DF2": 4.73, "RPBE": 4.03}, {"member": "monolayer 1T-HfSe₂", "note": "In r²SCAN+rVV10 a minimum away from the opening lies 0.31 eV deeper. The finer k-mesh moved r²SCAN+rVV10's barrier from 1.65 to 2.14 eV, so it probably depends on the cell's size too. On that mesh the guest leaves a band partly filled, which at this coverage costs an energy that a lone atom wouldn't pay.", "r²SCAN+rVV10": 3.97, "HSE06+rVV10": 3.72, "rev-vdW-DF2": 3.86, "RPBE": 3.37}, {"member": "monolayer 1T-HfS₂", "note": "In r²SCAN+rVV10 a minimum away from the opening lies 0.21 eV deeper. The finer k-mesh moved r²SCAN+rVV10's barrier from 2.19 to 2.55 eV, so it probably depends on the cell's size too. On that mesh the guest leaves a band partly filled, which at this coverage costs an energy that a lone atom wouldn't pay.", "r²SCAN+rVV10": 4.32, "HSE06+rVV10": 4.11, "rev-vdW-DF2": 4.21, "RPBE": 3.7}, {"member": "monolayer 1T-PtSe₂", "note": "In r²SCAN+rVV10 a minimum with an atom of the sheet out of its place lies 0.23 eV deeper.", "r²SCAN+rVV10": 6.36, "HSE06+rVV10": 6.16, "rev-vdW-DF2": 5.99, "RPBE": 5.18}, {"member": "monolayer 1T-PtS₂", "note": "In r²SCAN+rVV10 a minimum with an atom of the sheet out of its place lies 0.3 eV deeper. In its deepest minimum the guest has taken the site of one Pt, which it has pushed 1.7 Å away. That minimum still counts, as that atom keeps at least half of its bonds.", "r²SCAN+rVV10": 6.27, "HSE06+rVV10": 5.96, "rev-vdW-DF2": 6.0, "RPBE": 5.41}, {"member": "monolayer 1T-TiS₂", "note": "In r²SCAN+rVV10 a minimum with an atom of the sheet out of its place lies 0.2 eV deeper.", "r²SCAN+rVV10": 5.77, "HSE06+rVV10": 5.42, "rev-vdW-DF2": 5.67, "RPBE": 5.12}, {"member": "monolayer 1T-ZrS₂", "note": "The finer k-mesh moved r²SCAN+rVV10's barrier from 1.24 to 1.51 eV, so it probably depends on the cell's size too. On that mesh the guest leaves a band partly filled, which at this coverage costs an energy that a lone atom wouldn't pay.", "r²SCAN+rVV10": 4.94, "HSE06+rVV10": 4.65, "rev-vdW-DF2": 4.98, "RPBE": 4.45}, {"member": "monolayer GaS", "note": "In r²SCAN+rVV10 a minimum with an atom of the sheet out of its place lies 1.18 eV deeper.", "r²SCAN+rVV10": 3.82, "HSE06+rVV10": 3.48, "rev-vdW-DF2": 3.63, "RPBE": 3.02}, {"member": "monolayer GaSe", "note": "In r²SCAN+rVV10 a minimum with an atom of the sheet out of its place lies 1.41 eV deeper. The finer k-mesh moved r²SCAN+rVV10's barrier from 0.71 to 0.94 eV, so it probably depends on the cell's size too.", "r²SCAN+rVV10": 3.96, "HSE06+rVV10": 3.62, "rev-vdW-DF2": 3.71, "RPBE": 3.13}, {"member": "monolayer InSe", "note": "In r²SCAN+rVV10 a minimum with an atom of the sheet out of its place lies 1.33 eV deeper.", "r²SCAN+rVV10": 3.73, "HSE06+rVV10": 3.42, "rev-vdW-DF2": 3.56, "RPBE": 3.0}], "agreement": {"margin": 0.1, "all methods": {"on_each_member's_sign": {"agree": 15, "disagree": 0}, "on_each_pair's_order": {"agree": 90, "disagree": 3, "too_close_to_tell": 12}}, "rev-vdW-DF2 against r²SCAN+rVV10": {"on_each_member's_sign": {"agree": 15, "disagree": 0}, "on_each_pair's_order": {"agree": 93, "disagree": 0, "too_close_to_tell": 12}, "mean_difference": -0.177, "mean_absolute_difference_as_percent_of_the_mean_size": 3.6, "mean_absolute_difference_in_changes_between_members_as_percent_of_their_mean_size": 10.7}, "RPBE against r²SCAN+rVV10": {"on_each_member's_sign": {"agree": 15, "disagree": 0}, "on_each_pair's_order": {"agree": 93, "disagree": 0, "too_close_to_tell": 12}, "mean_difference": -0.787, "mean_absolute_difference_as_percent_of_the_mean_size": 15.6, "mean_absolute_difference_in_changes_between_members_as_percent_of_their_mean_size": 18.1}, "HSE06+rVV10 against r²SCAN+rVV10": {"on_each_member's_sign": {"agree": 13, "disagree": 0}, "on_each_pair's_order": {"agree": 70, "disagree": 0, "too_close_to_tell": 8}, "mean_difference": -0.222, "mean_absolute_difference_as_percent_of_the_mean_size": 4.6, "mean_absolute_difference_in_changes_between_members_as_percent_of_their_mean_size": 13.0}}}]}